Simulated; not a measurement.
{"formula": "Cs3Er(PO4)2", "space_group": "P-3m1", "property": "band gap", "method": {"name": "HSE06, without phonons or spin–orbit coupling", "program": "our DFT code"}, "notes": ["HSE06's band edges were sought on its k-mesh, at points where the ground state's bands lie at or near their edges, and where its own levels pointed to a narrower gap. So a place that symmetry doesn't fix is usually taken from those bands, and is only rough.", "Real 4f levels can lie within the gap, and absorb light below it.", "Coordinates of k are in the reciprocal axes of the conventional cell.", "The remaining notes are on the crystal's structure and ground state.", "Er is calculated as trivalent, with its 4f electrons held in the core, so their moment and levels are left out. Its PAW file is pslibrary's, regenerated with an added f projector that was set by agreement with VASP."], "structure": {"cell": {"a": 5.741, "c": 8.571}, "sites": [["Cs", "1a", 0, 0, 0], ["Cs", "2d", "1/3", "2/3", 0.2285], ["Er", "1b", 0, 0, 0.5], ["P", "2d", "1/3", "2/3", 0.7054], ["O", "2d", "1/3", "2/3", 0.8835], ["O", "6i", 0.1861, 0.8139, 0.645]], "relaxed_in": "r²SCAN", "starting_structure": "a guess, made by putting other elements into another crystal's structure, and relaxing or resizing it with learned potentials"}, "values": {"band_gap_eV": 6.66, "gap_type": "indirect", "valence_top_at": "A", "conduction_bottom_at": "Γ", "least_direct_gap_eV": 6.82, "least_direct_gap_at": "near k = (0, 0, 0.07)"}, "ground_state": {"method": "r²SCAN", "program": "our DFT code", "energy_above_hull_meV_per_atom": 0, "band_gap_eV": 5.67, "magnetic_order_without_4f_moments": "none"}, "notes_on_the_results": {"on_the_method": {"known_error": "In our tests on 19 crystals other than halides to which it gave over 6 eV, HSE06 missed the measured gap, mostly an edge of absorption, by 0.65 eV on average, and was usually too narrow."}}, "run_times": {"this_property": ["Our DFT code, HSE06 single point with band energies (14 atoms, 36 k-points, bands at 4 k-points): 71 s on 16 vCPUs (Intel Xeon)."]}}